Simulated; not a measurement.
{"material": "amorphous Si₆₆C₂₆H₈ at 2.214 g/cm³", "family": "covalent amorphous films", "design": {"base": "Si", "second": "C", "second_percent": 26, "third": "H", "third_percent": 8, "fourth": null, "fourth_percent": 0, "packing": 92}, "nominal_atomic_percent": {"C": 26.0, "H": 8.0, "Si": 66.0}, "method": "One cell of this glass, which learned potentials quenched from the melt and DFT then relaxed. One cell's values scatter about the glass's. Springs hindered gas molecules from forming while it was hot, and where there is Si they also hinder any O from bonding to C or H. The density is an input. So fast a quench leaves far more dangling bonds than a real film has, and the composition may really crystallise or unmix. VASP then calculated the cells in r²SCAN+rVV10 at one k-point, without spin. A cell counts as relaxed if no force is over 0.15 eV/Å. A learned potential proposes how the ions follow a strain or a field, and directions in which it slides are pinned. That can leave one cell's modulus a fifth too high. The moduli are Voigt's averages, an upper bound. Neighbours are counted within 0.4 Å of the sum of their covalent radii but not across four-membered rings, and their means are over the atoms other than hydrogen. The mean bond length averages each kind of bond's median, and leaves out bonds to hydrogen. The formation energy is from the elements' crystals and molecules, whose runs had their own cutoff and k-meshes, with no correction. The electrons' responses are plain r²SCAN's. The spectrum is of independent electrons on a finer mesh, with the empty bands raised by HSE06's shift. The index is at 633 nm, from ε∞ in a finite field, with that spectrum's dispersion. A defect's absorption can pull a cell's index below √ε∞.", "check_against_measurements": {"summary": "Against measurements on deposited films, at their measured densities, this method's mean error, and its root-mean-square error in a change, were: Young's modulus 15% high and 31% (9 cases, and 4 with no value); index 31% high and 76% (10 cases, and 7 with no value); dielectric constant κ 4% low and 23% (13 cases, and 1 with no value). Over amorphous materials of all sorts, they were 1% high and 2% for 50 bond lengths, and 1% high and 13% for 53 coordination numbers. The index did no better than predicting no change. No formation energy or thermal conductivity was compared.", "properties": {"Young's modulus": {"bar": "missed, with an error in a change of 31%, against a bar of 22% and 143% for predicting no change", "least_change_taken_as_resolved": "37%"}, "dielectric constant κ": {"bar": "missed, with an error in a change of 23%, against a bar of 15% and 40% for predicting no change", "least_change_taken_as_resolved": "27%"}, "mean bond length": {"bar": "missed, with an error in a change of 2.7% among films, against a bar of 2% and 22% for predicting no change", "least_change_taken_as_resolved": "4%"}, "mean coordination number": {"bar": "missed, with an error in a change of 13% (15% among films), against a bar of 10% and 69% for predicting no change", "least_change_taken_as_resolved": "17%"}}, "failed": {"refractive index": "an error in a change of 76%, against a bar of 3.5% and 18% for predicting no change"}}, "atoms_in_the_cell": {"C": 28, "H": 10, "Si": 72}, "density_g_per_cm3": 2.214, "youngs_modulus_gpa": 130.359, "mean_coordination": 3.9, "mean_bond_length_angstrom": 2.115, "formation_energy_ev_per_atom": 0.231, "pressure_gpa": -4.32, "static_dielectric_constant": 12.499, "refractive_index": 3.457, "bulk_modulus_gpa": 68.416, "shear_modulus_gpa": 55.123, "electronic_dielectric_constant": 10.004, "hse06_gap_between_levels_at_gamma_ev": 0.934, "failures": [], "structure_from_the_learned_potential": {"cubic_cell_side_angstrom": 12.111, "positions_angstrom": {"C": [[0.454, 6.298, 8.147], [9.817, 4.402, 11.995], [8.755, 6.771, 0.938], [1.244, 11.019, 11.101], [1.936, 4.142, 7.995], [10.697, 4.888, 2.786], [11.704, 9.243, 8.775], [2.551, 9.829, 8.605], [2.344, 9.898, 1.778], [7.598, 6.071, 10.216], [1.246, 8.471, 6.193], [12.033, 3.895, 10.201], [9.749, 1.99, 1.531], [0.438, 5.878, 0.571], [1.263, 8.263, 11.324], [9.793, 5.37, 7.969], [7.558, 4.729, 2.218], [1.988, 5.512, 5.314], [3.4, 6.964, 1.051], [2.573, 5.542, 10.377], [4.04, 9.539, 11.368], [8.796, 6.965, 3.978], [3.396, 6.849, 7.485], [0.205, 2.832, 1.064], [0.947, 7.47, 3.194], [3.651, 7.895, 4.093], [10.651, 6.8, 10.473], [5.327, 5.456, 5.278]], "H": [[8.921, 9.713, 3.809], [2.539, 2.732, 10.165], [10.224, 3.04, 6.416], [6.34, 3.172, 6.33], [8.267, 0.353, 3.293], [11.422, 2.329, 3.73], [0.702, 11.868, 2.899], [2.667, 3.42, 0.121], [2.092, 0.502, 8.617], [5.51, 1.08, 7.299]], "Si": [[5.987, 9.029, 8.729], [4.701, 7.773, 11.786], [9.638, 5.211, 4.324], [3.868, 1.362, 2.044], [9.334, 2.631, 11.893], [4.434, 1.734, 4.29], [4.117, 11.39, 4.503], [7.848, 3.661, 3.722], [3.795, 11.086, 2.186], [10.531, 4.502, 6.434], [6.385, 8.682, 6.428], [2.854, 8.647, 7.148], [0.764, 4.95, 6.767], [11.077, 3.032, 2.472], [8.208, 7.497, 5.693], [5.019, 6.933, 8.351], [2.198, 5.976, 8.585], [4.151, 0.521, 10.024], [12.039, 7.905, 7.441], [2.005, 11.905, 5.439], [6.953, 7.912, 10.599], [5.206, 10.569, 0.362], [0.595, 10.576, 2.159], [5.907, 3.614, 4.975], [9.122, 6.028, 11.301], [4.413, 5.902, 10.358], [11.583, 10.86, 7.758], [5.078, 6.584, 3.738], [3.288, 3.291, 7.087], [11.722, 7.451, 11.915], [6.074, 1.845, 1.212], [4.124, 10.256, 9.588], [7.958, 5.146, 8.509], [8.175, 1.621, 2.512], [1.879, 7.296, 4.82], [11.264, 1.345, 0.507], [6.529, 6.099, 6.68], [2.273, 9.711, 12.041], [9.667, 8.536, 3.281], [1.742, 3.911, 9.802], [9.702, 11.474, 11.046], [1.095, 9.52, 9.835], [10.244, 0.429, 9.044], [4.037, 5.377, 2.074], [6.335, 4.758, 10.921], [11.801, 11.213, 0.076], [4.34, 9.185, 5.357], [2.022, 6.573, 11.853], [8.787, 9.344, 11.153], [1.811, 0.732, 10.929], [11.755, 4.294, 12.019], [6.091, 4.228, 1.115], [9.29, 5.089, 1.526], [6.85, 3.101, 9.3], [9.764, 7.244, 7.409], [8.122, 1.301, 10.36], [11.641, 1.98, 10.219], [10.163, 8.365, 9.482], [4.921, 2.009, 8.309], [2.02, 4.456, 3.707], [3.673, 5.429, 6.193], [11.898, 8.955, 3.558], [0.396, 10.074, 5.556], [1.802, 11.418, 7.756], [2.356, 2.272, 5.116], [9.765, 8.324, 0.94], [7.5, 6.6, 2.547], [11.25, 5.48, 9.243], [2.657, 8.126, 2.441], [1.998, 2.24, 0.748], [0.334, 5.765, 2.468], [6.062, 0.452, 11.432]]}}, "structure_relaxed_by_dft": {"cubic_cell_side_angstrom": 12.111, "positions_angstrom": {"C": [[0.473, 6.303, 8.139], [9.821, 4.422, 11.994], [8.704, 6.804, 0.916], [1.187, 11.022, 11.076], [1.965, 4.164, 8.012], [10.684, 4.909, 2.781], [11.73, 9.239, 8.74], [2.597, 9.807, 8.609], [2.308, 9.931, 1.781], [7.602, 6.015, 10.174], [1.266, 8.47, 6.171], [12.048, 3.885, 10.19], [9.726, 2.001, 1.591], [0.446, 5.878, 0.566], [1.243, 8.267, 11.322], [9.818, 5.351, 7.954], [7.543, 4.732, 2.219], [2.003, 5.504, 5.322], [3.412, 6.983, 1.046], [2.608, 5.555, 10.386], [4.018, 9.543, 11.389], [8.762, 6.974, 3.983], [3.428, 6.855, 7.492], [0.177, 2.843, 1.062], [0.95, 7.472, 3.186], [3.666, 7.92, 4.084], [10.652, 6.798, 10.464], [5.327, 5.449, 5.271]], "H": [[8.902, 9.738, 3.75], [2.571, 2.749, 10.211], [10.25, 3.042, 6.364], [6.282, 3.148, 6.353], [8.198, 0.359, 3.372], [11.441, 2.368, 3.764], [0.646, 11.907, 2.863], [2.683, 3.435, 0.183], [2.18, 0.492, 8.582], [5.464, 1.023, 7.308]], "Si": [[6.023, 9.094, 8.761], [4.734, 7.817, 11.794], [9.629, 5.23, 4.316], [3.755, 1.334, 2.103], [9.215, 2.692, 12.03], [4.392, 1.764, 4.303], [4.171, 11.407, 4.434], [7.843, 3.681, 3.748], [3.825, 11.076, 2.128], [10.557, 4.505, 6.404], [6.373, 8.706, 6.467], [2.866, 8.637, 7.142], [0.79, 4.955, 6.774], [11.077, 3.044, 2.492], [8.177, 7.479, 5.72], [5.065, 6.977, 8.349], [2.219, 5.995, 8.602], [4.14, 0.522, 10.102], [12.064, 7.906, 7.417], [2.082, 11.874, 5.423], [6.987, 7.886, 10.585], [5.398, 10.289, 0.522], [0.544, 10.608, 2.12], [5.885, 3.601, 4.985], [9.11, 6.027, 11.277], [4.459, 5.915, 10.355], [11.693, 10.868, 7.715], [5.074, 6.593, 3.727], [3.321, 3.268, 7.144], [11.71, 7.446, 11.912], [5.965, 1.846, 1.309], [4.134, 10.258, 9.642], [7.996, 5.04, 8.498], [8.131, 1.619, 2.577], [1.901, 7.289, 4.81], [11.228, 1.395, 0.434], [6.547, 6.016, 6.693], [2.25, 9.722, 12.038], [9.651, 8.543, 3.262], [1.768, 3.923, 9.816], [9.626, 11.56, 10.666], [1.101, 9.518, 9.821], [10.311, 0.526, 8.659], [4.034, 5.382, 2.055], [6.336, 4.687, 10.888], [11.69, 11.243, 12.11], [4.337, 9.206, 5.358], [2.031, 6.594, 11.853], [8.779, 9.396, 11.1], [1.794, 0.727, 10.928], [11.757, 4.295, 12.008], [6.075, 4.216, 1.109], [9.276, 5.13, 1.519], [6.919, 2.981, 9.32], [9.779, 7.234, 7.395], [7.938, 1.236, 10.708], [11.696, 1.928, 10.122], [10.177, 8.367, 9.462], [4.939, 1.958, 8.357], [2.017, 4.437, 3.707], [3.673, 5.417, 6.21], [11.89, 8.955, 3.538], [0.43, 10.09, 5.517], [1.887, 11.394, 7.748], [2.334, 2.262, 5.193], [9.762, 8.35, 0.907], [7.46, 6.619, 2.531], [11.272, 5.475, 9.241], [2.654, 8.151, 2.428], [1.971, 2.242, 0.754], [0.325, 5.774, 2.459], [5.927, 0.347, 11.64]]}}, "run_times": ["melt and quenches on learned NEPs in LAMMPS, and an anneal on PET-MAD-S 1.6, 6 runs (103 to 110 atoms): 5,748 to 7,747 s each on 4 vCPUs (AMD EPYC).", "r²SCAN+rVV10 relaxation in VASP, 6 runs (103 to 110 atoms): 467 to 1,154 s each on 16 vCPUs (AMD EPYC, Intel Xeon).", "r²SCAN response to a field in VASP, 2 runs (104 to 110 atoms): 906 to 966 s each on 16 vCPUs (AMD EPYC, Intel Xeon).", "r²SCAN+rVV10 force constants in VASP, 2 runs (104 to 110 atoms): 366 to 758 s each on 16 vCPUs (AMD EPYC).", "r²SCAN+rVV10 elastic constants in VASP, 6 runs (103 to 110 atoms): 1,080 to 2,404 s each on 16 vCPUs (AMD EPYC, Intel Xeon).", "HSE06 levels in VASP, 4 runs (103 to 110 atoms): 116 to 194 s each on 16 vCPUs (AMD EPYC).", "r²SCAN optical spectrum in VASP, 4 runs (103 to 110 atoms): 428 to 757 s each on 16 vCPUs (AMD EPYC).", "r²SCAN response to a field in VASP, with no result, 2 runs: 83 to 176 s each on 16 vCPUs (AMD EPYC)."]}